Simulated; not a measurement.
{"series": "A free film of a compound in the phase tetragonal (P4₂/nmc) with (110) faces, 6 layers of cations thick, at its crystal's own lattice, with 1 × (HF taken up) on each face of the cell", "what_changes": "the compound", "about": "These values are gathered from the members' own records, and the series may have further members that aren't given here. A pair of members is compared in the methods that have both. The methods disagree on it if two put it in opposite orders, each by more than any stated margin, and it's otherwise too close to tell if one is within that margin. Signs are counted likewise. A percentage is null where the mean size is within the margin. Agreement between methods doesn't show that they're right.", "quantities": [{"quantity": "the mean surface energy of its two faces, against free HF at 0 K, in J/m²", "methods_and_checks": ["Single points, in VASP unless another code is named, on r²SCAN+rVV10 structures that the learned potential PET-MAD searched, at 0 K with static nuclei. One-shot HSE06 is HSE06's energy and levels on r²SCAN+rVV10's orbitals, without self-consistency. It hasn't been checked against measurements. A search with twice the effort, from another seed, found a lower form, by over 0.02 J/m², in 3 of 34 films with an ending or moved ions that keep their phase. The largest gain was 0.09 J/m², or 8% of their mean surface energy. The records give the forms so found, but a film with no such start may have missed as much."], "members": [{"member": "HfO2", "note": "A film that we count as having left this phase is 0.78 J/m² lower in r²SCAN+rVV10. Any faces with which it leaves its phase are passed over, so its faces needn't be those that it has at other thicknesses.", "r²SCAN+rVV10": 0.693, "r²SCAN": 0.499, "PBEsol": 0.504, "LDA": 0.548, "one-shot HSE06": 0.505, "HSE06": 0.502}, {"member": "ZrO2", "note": "A film that we count as having left this phase is 0.59 J/m² lower in r²SCAN+rVV10. Any faces with which it leaves its phase are passed over, so its faces needn't be those that it has at other thicknesses. The bare film that its change counts from is only metastable, 0.54 J/m² over one that has left the phase, in r²SCAN+rVV10.", "r²SCAN+rVV10": 0.662, "r²SCAN": 0.483, "PBEsol": 0.501, "LDA": 0.548, "one-shot HSE06": 0.494, "HSE06": 0.491}, {"member": "Hf0.5Zr0.5O2", "note": "A film that we count as having left this phase is 0.65 J/m² lower in r²SCAN+rVV10. Any faces with which it leaves its phase are passed over, so its faces needn't be those that it has at other thicknesses. The bare film that its change counts from is only metastable, 0.64 J/m² over one that has left the phase, in r²SCAN+rVV10.", "r²SCAN+rVV10": 0.642, "r²SCAN": 0.456, "PBEsol": 0.476, "LDA": 0.523, "one-shot HSE06": 0.474, "HSE06": 0.47}], "agreement": {"margin": 0.02, "all methods": {"on_each_member's_sign": {"agree": 3, "disagree": 0}, "on_each_pair's_order": {"agree": 1, "disagree": 0, "too_close_to_tell": 2}}, "r²SCAN against r²SCAN+rVV10": {"on_each_member's_sign": {"agree": 3, "disagree": 0}, "on_each_pair's_order": {"agree": 1, "disagree": 0, "too_close_to_tell": 2}, "mean_difference": -0.186, "mean_absolute_difference_as_percent_of_the_mean_size": 28.0, "mean_absolute_difference_in_changes_between_members_as_percent_of_their_mean_size": 29.4}, "PBEsol against r²SCAN+rVV10": {"on_each_member's_sign": {"agree": 3, "disagree": 0}, "on_each_pair's_order": {"agree": 1, "disagree": 0, "too_close_to_tell": 2}, "mean_difference": -0.172, "mean_absolute_difference_as_percent_of_the_mean_size": 25.8, "mean_absolute_difference_in_changes_between_members_as_percent_of_their_mean_size": 54.9}, "LDA against r²SCAN+rVV10": {"on_each_member's_sign": {"agree": 3, "disagree": 0}, "on_each_pair's_order": {"agree": 1, "disagree": 0, "too_close_to_tell": 2}, "mean_difference": -0.126, "mean_absolute_difference_as_percent_of_the_mean_size": 18.9, "mean_absolute_difference_in_changes_between_members_as_percent_of_their_mean_size": 60.8}, "one-shot HSE06 against r²SCAN+rVV10": {"on_each_member's_sign": {"agree": 3, "disagree": 0}, "on_each_pair's_order": {"agree": 1, "disagree": 0, "too_close_to_tell": 2}, "mean_difference": -0.175, "mean_absolute_difference_as_percent_of_the_mean_size": 26.2, "mean_absolute_difference_in_changes_between_members_as_percent_of_their_mean_size": 39.2}, "HSE06 against r²SCAN+rVV10": {"on_each_member's_sign": {"agree": 3, "disagree": 0}, "on_each_pair's_order": {"agree": 1, "disagree": 0, "too_close_to_tell": 2}, "mean_difference": -0.178, "mean_absolute_difference_as_percent_of_the_mean_size": 26.7, "mean_absolute_difference_in_changes_between_members_as_percent_of_their_mean_size": 39.2}}}, {"quantity": "the film's energy over the compound's usual crystal, against free HF at 0 K, in meV per cation", "methods_and_checks": ["Single points, in VASP unless another code is named, on r²SCAN+rVV10 structures that the learned potential PET-MAD searched, at 0 K with static nuclei. One-shot HSE06 is HSE06's energy and levels on r²SCAN+rVV10's orbitals, without self-consistency. It hasn't been checked against measurements. A search with twice the effort, from another seed, found a lower form, by over 0.02 J/m², in 3 of 34 films with an ending or moved ions that keep their phase. The largest gain was 0.09 J/m², or 8% of their mean surface energy. The records give the forms so found, but a film with no such start may have missed as much."], "members": [{"member": "HfO2", "note": "A film that we count as having left this phase is 0.78 J/m² lower in r²SCAN+rVV10. Any faces with which it leaves its phase are passed over, so its faces needn't be those that it has at other thicknesses.", "r²SCAN+rVV10": 315.2, "r²SCAN": 282.5, "PBEsol": 271.0, "LDA": 262.7, "one-shot HSE06": 292.0, "HSE06": 290.5}, {"member": "ZrO2", "note": "A film that we count as having left this phase is 0.59 J/m² lower in r²SCAN+rVV10. Any faces with which it leaves its phase are passed over, so its faces needn't be those that it has at other thicknesses. The bare film that its change counts from is only metastable, 0.54 J/m² over one that has left the phase, in r²SCAN+rVV10.", "r²SCAN+rVV10": 243.1, "r²SCAN": 212.8, "PBEsol": 216.4, "LDA": 205.4, "one-shot HSE06": 232.6, "HSE06": 230.5}, {"member": "Hf0.5Zr0.5O2", "note": "A film that we count as having left this phase is 0.65 J/m² lower in r²SCAN+rVV10. Any faces with which it leaves its phase are passed over, so its faces needn't be those that it has at other thicknesses. The bare film that its change counts from is only metastable, 0.64 J/m² over one that has left the phase, in r²SCAN+rVV10.", "r²SCAN+rVV10": 269.9, "r²SCAN": 238.5, "PBEsol": 236.5, "LDA": 227.4, "one-shot HSE06": 255.1, "HSE06": 253.1}], "agreement": {"margin": 3.0, "all methods": {"on_each_member's_sign": {"agree": 3, "disagree": 0}, "on_each_pair's_order": {"agree": 3, "disagree": 0}}, "r²SCAN against r²SCAN+rVV10": {"on_each_member's_sign": {"agree": 3, "disagree": 0}, "on_each_pair's_order": {"agree": 3, "disagree": 0}, "mean_difference": -31.5, "mean_absolute_difference_as_percent_of_the_mean_size": 11.4, "mean_absolute_difference_in_changes_between_members_as_percent_of_their_mean_size": 3.3}, "PBEsol against r²SCAN+rVV10": {"on_each_member's_sign": {"agree": 3, "disagree": 0}, "on_each_pair's_order": {"agree": 3, "disagree": 0}, "mean_difference": -34.8, "mean_absolute_difference_as_percent_of_the_mean_size": 12.6, "mean_absolute_difference_in_changes_between_members_as_percent_of_their_mean_size": 24.3}, "LDA against r²SCAN+rVV10": {"on_each_member's_sign": {"agree": 3, "disagree": 0}, "on_each_pair's_order": {"agree": 3, "disagree": 0}, "mean_difference": -44.2, "mean_absolute_difference_as_percent_of_the_mean_size": 16.0, "mean_absolute_difference_in_changes_between_members_as_percent_of_their_mean_size": 20.5}, "one-shot HSE06 against r²SCAN+rVV10": {"on_each_member's_sign": {"agree": 3, "disagree": 0}, "on_each_pair's_order": {"agree": 3, "disagree": 0}, "mean_difference": -16.2, "mean_absolute_difference_as_percent_of_the_mean_size": 5.9, "mean_absolute_difference_in_changes_between_members_as_percent_of_their_mean_size": 17.6}, "HSE06 against r²SCAN+rVV10": {"on_each_member's_sign": {"agree": 3, "disagree": 0}, "on_each_pair's_order": {"agree": 3, "disagree": 0}, "mean_difference": -18.0, "mean_absolute_difference_as_percent_of_the_mean_size": 6.5, "mean_absolute_difference_in_changes_between_members_as_percent_of_their_mean_size": 16.8}}}, {"quantity": "the film's gap, in eV", "methods_and_checks": ["Single points, in VASP unless another code is named, on r²SCAN+rVV10 structures that the learned potential PET-MAD searched, at 0 K with static nuclei. One-shot HSE06 is HSE06's energy and levels on r²SCAN+rVV10's orbitals, without self-consistency. The crystals' ionisation energies in HSE06, one-shot or self-consistent, against 9 from photoemission on oxides and GaN: 7% off on average (our mark is 10%), and 3 are too large in size; the changes between them are 71% off (mark 50%), and 24 of 27 go the right way. This missed our marks. A search with twice the effort, from another seed, found a lower form, by over 0.02 J/m², in 3 of 34 films with an ending or moved ions that keep their phase. The largest gain was 0.09 J/m², or 8% of their mean surface energy. The records give the forms so found, but a film with no such start may have missed as much. With hydrogen on the faces, the levels depend on which of several nearly tied arrangements is lowest. In 33 of our first 94 watered films with several forms, those within 0.1 eV of each other differed by over 0.5 eV in the vacuum's step, and by up to 1.9 eV, or 30% of an ionisation energy. One-shot gaps are wider than self-consistent ones by 10% in TiO2, 32% in CeO2, and within 5% of them in our other compounds that had both."], "members": [{"member": "HfO2", "note": "A film that we count as having left this phase is 0.78 J/m² lower in r²SCAN+rVV10. Any faces with which it leaves its phase are passed over, so its faces needn't be those that it has at other thicknesses.", "r²SCAN+rVV10": 4.63, "one-shot HSE06": 5.89, "HSE06": 5.75}, {"member": "ZrO2", "note": "A film that we count as having left this phase is 0.59 J/m² lower in r²SCAN+rVV10. Any faces with which it leaves its phase are passed over, so its faces needn't be those that it has at other thicknesses. The bare film that its change counts from is only metastable, 0.54 J/m² over one that has left the phase, in r²SCAN+rVV10.", "r²SCAN+rVV10": 4.32, "one-shot HSE06": 5.61, "HSE06": 5.48}, {"member": "Hf0.5Zr0.5O2", "note": "A film that we count as having left this phase is 0.65 J/m² lower in r²SCAN+rVV10. Any faces with which it leaves its phase are passed over, so its faces needn't be those that it has at other thicknesses. The bare film that its change counts from is only metastable, 0.64 J/m² over one that has left the phase, in r²SCAN+rVV10.", "r²SCAN+rVV10": 4.27, "one-shot HSE06": 5.56, "HSE06": 5.42}], "agreement": {"margin": 0.05, "all methods": {"on_each_member's_sign": {"agree": 3, "disagree": 0}, "on_each_pair's_order": {"agree": 2, "disagree": 0, "too_close_to_tell": 1}}, "one-shot HSE06 against r²SCAN+rVV10": {"on_each_member's_sign": {"agree": 3, "disagree": 0}, "on_each_pair's_order": {"agree": 2, "disagree": 0, "too_close_to_tell": 1}, "mean_difference": 1.28, "mean_absolute_difference_as_percent_of_the_mean_size": 29.0, "mean_absolute_difference_in_changes_between_members_as_percent_of_their_mean_size": 8.3}, "HSE06 against r²SCAN+rVV10": {"on_each_member's_sign": {"agree": 3, "disagree": 0}, "on_each_pair's_order": {"agree": 2, "disagree": 0, "too_close_to_tell": 1}, "mean_difference": 1.14, "mean_absolute_difference_as_percent_of_the_mean_size": 25.9, "mean_absolute_difference_in_changes_between_members_as_percent_of_their_mean_size": 11.1}}}, {"quantity": "the crystal's ionisation energy through the film's faces, as their mean, in eV", "methods_and_checks": ["Single points, in VASP unless another code is named, on r²SCAN+rVV10 structures that the learned potential PET-MAD searched, at 0 K with static nuclei. One-shot HSE06 is HSE06's energy and levels on r²SCAN+rVV10's orbitals, without self-consistency. The crystals' ionisation energies in HSE06, one-shot or self-consistent, against 9 from photoemission on oxides and GaN: 7% off on average (our mark is 10%), and 3 are too large in size; the changes between them are 71% off (mark 50%), and 24 of 27 go the right way. This missed our marks. A search with twice the effort, from another seed, found a lower form, by over 0.02 J/m², in 3 of 34 films with an ending or moved ions that keep their phase. The largest gain was 0.09 J/m², or 8% of their mean surface energy. The records give the forms so found, but a film with no such start may have missed as much. With hydrogen on the faces, the levels depend on which of several nearly tied arrangements is lowest. In 33 of our first 94 watered films with several forms, those within 0.1 eV of each other differed by over 0.5 eV in the vacuum's step, and by up to 1.9 eV, or 30% of an ionisation energy. One-shot gaps are wider than self-consistent ones by 10% in TiO2, 32% in CeO2, and within 5% of them in our other compounds that had both."], "members": [{"member": "HfO2", "note": "A film that we count as having left this phase is 0.78 J/m² lower in r²SCAN+rVV10. Any faces with which it leaves its phase are passed over, so its faces needn't be those that it has at other thicknesses.", "r²SCAN+rVV10": 8.19, "one-shot HSE06": 8.9, "HSE06": 8.96}, {"member": "ZrO2", "note": "A film that we count as having left this phase is 0.59 J/m² lower in r²SCAN+rVV10. Any faces with which it leaves its phase are passed over, so its faces needn't be those that it has at other thicknesses. The bare film that its change counts from is only metastable, 0.54 J/m² over one that has left the phase, in r²SCAN+rVV10.", "r²SCAN+rVV10": 8.05, "one-shot HSE06": 8.77, "HSE06": 8.81}, {"member": "Hf0.5Zr0.5O2", "note": "A film that we count as having left this phase is 0.65 J/m² lower in r²SCAN+rVV10. Any faces with which it leaves its phase are passed over, so its faces needn't be those that it has at other thicknesses. The bare film that its change counts from is only metastable, 0.64 J/m² over one that has left the phase, in r²SCAN+rVV10.", "r²SCAN+rVV10": 8.13, "one-shot HSE06": 8.84, "HSE06": 8.88}], "agreement": {"margin": 0.05, "all methods": {"on_each_member's_sign": {"agree": 3, "disagree": 0}, "on_each_pair's_order": {"agree": 3, "disagree": 0}}, "one-shot HSE06 against r²SCAN+rVV10": {"on_each_member's_sign": {"agree": 3, "disagree": 0}, "on_each_pair's_order": {"agree": 3, "disagree": 0}, "mean_difference": 0.713, "mean_absolute_difference_as_percent_of_the_mean_size": 8.8, "mean_absolute_difference_in_changes_between_members_as_percent_of_their_mean_size": 7.1}, "HSE06 against r²SCAN+rVV10": {"on_each_member's_sign": {"agree": 3, "disagree": 0}, "on_each_pair's_order": {"agree": 3, "disagree": 0}, "mean_difference": 0.76, "mean_absolute_difference_as_percent_of_the_mean_size": 9.4, "mean_absolute_difference_in_changes_between_members_as_percent_of_their_mean_size": 14.3}}}, {"quantity": "the energy of the change from the bare film, against free HF at 0 K, in eV for each (HF taken up)", "methods_and_checks": ["Single points, in VASP unless another code is named, on r²SCAN+rVV10 structures that the learned potential PET-MAD searched, at 0 K with static nuclei. One-shot HSE06 is HSE06's energy and levels on r²SCAN+rVV10's orbitals, without self-consistency. It hasn't been checked against measurements. A search with twice the effort, from another seed, found a lower form, by over 0.02 J/m², in 3 of 34 films with an ending or moved ions that keep their phase. The largest gain was 0.09 J/m², or 8% of their mean surface energy. The records give the forms so found, but a film with no such start may have missed as much."], "members": [{"member": "HfO2", "note": "A film that we count as having left this phase is 0.78 J/m² lower in r²SCAN+rVV10. Any faces with which it leaves its phase are passed over, so its faces needn't be those that it has at other thicknesses.", "r²SCAN+rVV10": -2.585, "r²SCAN": -2.436, "PBEsol": -2.305, "LDA": -2.769, "one-shot HSE06": -2.209, "HSE06": -2.207}, {"member": "ZrO2", "note": "A film that we count as having left this phase is 0.59 J/m² lower in r²SCAN+rVV10. Any faces with which it leaves its phase are passed over, so its faces needn't be those that it has at other thicknesses. The bare film that its change counts from is only metastable, 0.54 J/m² over one that has left the phase, in r²SCAN+rVV10.", "r²SCAN+rVV10": -2.436, "r²SCAN": -2.296, "PBEsol": -2.186, "LDA": -2.649, "one-shot HSE06": -2.131, "HSE06": -2.136}, {"member": "Hf0.5Zr0.5O2", "note": "A film that we count as having left this phase is 0.65 J/m² lower in r²SCAN+rVV10. Any faces with which it leaves its phase are passed over, so its faces needn't be those that it has at other thicknesses. The bare film that its change counts from is only metastable, 0.64 J/m² over one that has left the phase, in r²SCAN+rVV10.", "r²SCAN+rVV10": -2.539, "r²SCAN": -2.396, "PBEsol": -2.27, "LDA": -2.726, "one-shot HSE06": -2.192, "HSE06": -2.194}], "agreement": {"margin": 0.03, "all methods": {"on_each_member's_sign": {"agree": 3, "disagree": 0}, "on_each_pair's_order": {"agree": 2, "disagree": 0, "too_close_to_tell": 1}}, "r²SCAN against r²SCAN+rVV10": {"on_each_member's_sign": {"agree": 3, "disagree": 0}, "on_each_pair's_order": {"agree": 3, "disagree": 0}, "mean_difference": 0.144, "mean_absolute_difference_as_percent_of_the_mean_size": 5.7, "mean_absolute_difference_in_changes_between_members_as_percent_of_their_mean_size": 6.0}, "PBEsol against r²SCAN+rVV10": {"on_each_member's_sign": {"agree": 3, "disagree": 0}, "on_each_pair's_order": {"agree": 3, "disagree": 0}, "mean_difference": 0.266, "mean_absolute_difference_as_percent_of_the_mean_size": 10.6, "mean_absolute_difference_in_changes_between_members_as_percent_of_their_mean_size": 20.1}, "LDA against r²SCAN+rVV10": {"on_each_member's_sign": {"agree": 3, "disagree": 0}, "on_each_pair's_order": {"agree": 3, "disagree": 0}, "mean_difference": -0.195, "mean_absolute_difference_as_percent_of_the_mean_size": 7.7, "mean_absolute_difference_in_changes_between_members_as_percent_of_their_mean_size": 19.5}, "one-shot HSE06 against r²SCAN+rVV10": {"on_each_member's_sign": {"agree": 3, "disagree": 0}, "on_each_pair's_order": {"agree": 2, "disagree": 0, "too_close_to_tell": 1}, "mean_difference": 0.343, "mean_absolute_difference_as_percent_of_the_mean_size": 13.6, "mean_absolute_difference_in_changes_between_members_as_percent_of_their_mean_size": 47.7}, "HSE06 against r²SCAN+rVV10": {"on_each_member's_sign": {"agree": 3, "disagree": 0}, "on_each_pair's_order": {"agree": 2, "disagree": 0, "too_close_to_tell": 1}, "mean_difference": 0.341, "mean_absolute_difference_as_percent_of_the_mean_size": 13.5, "mean_absolute_difference_in_changes_between_members_as_percent_of_their_mean_size": 52.3}}}, {"quantity": "the mean surface stress, in N/m", "methods_and_checks": ["Single points, in VASP unless another code is named, on r²SCAN+rVV10 structures that the learned potential PET-MAD searched, at 0 K with static nuclei. One-shot HSE06 is HSE06's energy and levels on r²SCAN+rVV10's orbitals, without self-consistency. It hasn't been checked against measurements. A search with twice the effort, from another seed, found a lower form, by over 0.02 J/m², in 3 of 34 films with an ending or moved ions that keep their phase. The largest gain was 0.09 J/m², or 8% of their mean surface energy. The records give the forms so found, but a film with no such start may have missed as much."], "members": [{"member": "HfO2", "note": "A film that we count as having left this phase is 0.78 J/m² lower in r²SCAN+rVV10. Any faces with which it leaves its phase are passed over, so its faces needn't be those that it has at other thicknesses.", "r²SCAN+rVV10": 3.02}, {"member": "ZrO2", "note": "A film that we count as having left this phase is 0.59 J/m² lower in r²SCAN+rVV10. Any faces with which it leaves its phase are passed over, so its faces needn't be those that it has at other thicknesses. The bare film that its change counts from is only metastable, 0.54 J/m² over one that has left the phase, in r²SCAN+rVV10.", "r²SCAN+rVV10": 2.45}, {"member": "Hf0.5Zr0.5O2", "note": "A film that we count as having left this phase is 0.65 J/m² lower in r²SCAN+rVV10. Any faces with which it leaves its phase are passed over, so its faces needn't be those that it has at other thicknesses. The bare film that its change counts from is only metastable, 0.64 J/m² over one that has left the phase, in r²SCAN+rVV10.", "r²SCAN+rVV10": 2.85}]}]}